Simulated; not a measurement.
{"formula": "Pd3Te4", "space_group": "Fd-3m", "property": "relaxed structure and formation energy", "method": {"name": "r²SCAN+rVV10", "program": "dft"}, "notes": ["A learned potential took the relaxation's first steps, and DFT finished it. No distortion of lower symmetry was looked for, except any that an order of spins or orbitals brings, so the crystal may be unstable against one.", "The values with spin–orbit coupling rest on a further run, with no atom moved. All the others leave it out.", "The hull is built from a list of measured and predicted phases of these elements, in the same method. Most of those were relaxed by a learned potential and then loosely by DFT, which in a few left the potential's cell as it was.", "In our tests the cohesive energies of 22 transition metals missed by 0.4 eV per atom on average, and a compound carries its elements' errors in proportion.", "The states at the Fermi level are averaged over about 0.1 eV.", "A label such as Pd1 counts that element's sites, in the structure's order.", "The formation energy is relative to fcc Pd (ferromagnetic in r²SCAN+rVV10, unlike the real metal; the moments lower that metal by about 10 meV per Pd atom) and trigonal Te."], "values": {"formation_energy_eV_per_atom": -0.323, "energy_above_hull_meV_per_atom": 41, "cohesive_energy_eV_per_atom": 3.66, "band_gap_eV": 0.0, "states_at_fermi_level_per_eV_per_atom": 0.6, "unenhanced_sommerfeld_coefficient_mJ_per_K2_per_mol_of_atoms": 1.42, "density_g_per_cm3": 7.86, "volume_Å3_per_atom": 25.03, "magnetic_order": "none", "formation_energy_with_spin_orbit_eV_per_atom": -0.316, "band_gap_with_spin_orbit_eV": 0.0, "states_at_fermi_level_with_spin_orbit_per_eV_per_atom": 0.61, "dimensions_of_bonding": 3, "is_polar": false, "nearest_neighbours_Å": {"Pd–Te": 2.61}, "neighbours": {"Pd1": "4 Te at 2.61 Å [PdTe₄ tetrahedron]", "Pd2": "6 Te at 2.70 Å [PdTe₆ octahedron, angles 85 to 95°]", "Te": "4 Pd (1 at 2.61 and 3 at 2.70 Å)"}, "shortest_distances_of_other_pairs_Å": {"Pd–Pd": 3.96}, "lowest_mixture_of_other_formulas": [{"formula": "PdTe2", "space_group": "P-3m1", "share_of_atoms": 0.643, "formation_energy_eV_per_atom": -0.349, "structure_is_from": "the Materials Project"}, {"formula": "Pd3Te2", "space_group": "R32", "share_of_atoms": 0.357, "formation_energy_eV_per_atom": -0.389, "structure_is_from": "OQMD"}], "energy_above_that_mixture_meV_per_atom": 41}, "measured": ["Measured on Pd1.5Te2 (alloy): band gap 0 eV (a metal, no gap)."], "structure": {"origin_choice": 2, "cell": {"a": 11.192}, "sites": [["Pd", "8a", 0.125, 0.125, 0.125], ["Pd", "16d", 0.5, 0.5, 0.5], ["Te", "32e", 0.2594, 0.2594, 0.2594]], "relaxed_in": "r²SCAN+rVV10", "before_relaxation": {"source": "a calculated one from the Alexandria database", "space_group": "Fd-3m", "origin_choice": 2, "cell": {"a": 11.32}, "sites": [["Pd", "8a", 0.125, 0.125, 0.125], ["Pd", "16d", 0.5, 0.5, 0.5], ["Te", "32e", 0.2599, 0.2599, 0.2599]]}}, "notes_on_the_results": {"notes": ["Through its 4 Te, Pd1 shares corners with 12 Pd (Pd–Te–Pd 122°). Through its 6 Te, Pd2 shares edges with 6 Pd, and corners with 6 Pd (Pd–Te–Pd 122°).", "Another structure of this formula, one built by analogy with a form of Ni₃Te₄, in space group C2/m, lies 29 meV per atom below the crystal. That structure has a formation energy of −0.351 eV per atom and 23.2 Å³ per atom, and is listed with 7 atoms in its primitive cell. On its own mesh of k-points, that structure's gap is zero in r²SCAN+rVV10.", "No lower state came from starting with parallel or opposed spins. The first, coarse run had moments, which died in the relaxation."], "on_the_method": {"known_error": "On compounds with a large volume per atom in our tests, it missed measured formation enthalpies by 0.06 eV per atom and volumes by 1.7% on average. Its competing phases and elements may have used any of our builds. Put on one zero, their energies agreed within 0.13 meV per atom in nine of ten, but about one magnetic run in fifty ended in another state."}}, "run_times": {"relaxation_and_ground_state": ["The learned potential PET-MAD, first guess at the structure, which DFT may not use (14 atoms): 14 s on 4 vCPUs (AMD EPYC).", "r²SCAN+rVV10 single point, 8 runs (14 atoms): from 12 s (3×3×3 k-mesh, spin-polarised) to 28 s (5×5×5 k-mesh, spin-polarised, light settings) on 4 vCPUs (AMD EPYC), summing to 2.5 min.", "r²SCAN+rVV10 single point, 3 runs (14 atoms, 5×5×5 k-mesh, spin-polarised, light settings): 10 to 19 s each on 16 vCPUs (AMD EPYC), summing to 41 s.", "r²SCAN+rVV10 relaxation, 2 runs (14 atoms, 5×5×5 k-mesh, spin-polarised, 4 steps): 14 to 15 s each on 16 vCPUs (AMD EPYC).", "r²SCAN+rVV10 single point with band energies (14 atoms, 5×5×5 k-mesh, bands at 47 k-points): 10 s on 16 vCPUs (AMD EPYC).", "r²SCAN+rVV10 single point with density of states (14 atoms, 4×4×4 k-mesh, 8×8×8 k-mesh for the density of states): 6 s on 16 vCPUs (AMD EPYC).", "r²SCAN+rVV10+SOC single point with density of states (14 atoms, 4×4×4 k-mesh, 8×8×8 k-mesh for the density of states): 25 s on 16 vCPUs (AMD EPYC).", "Together these used 40 vCPU-minutes."]}}